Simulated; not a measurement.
{"formula": "SrGeO3", "space_group": "Pm-3m", "property": "the electronic and static permittivities, Born charges and optical vibrations at Γ", "method": {"name": "the dielectric response, starting from the crystal as relaxed in r²SCAN", "program": "our DFT code", "run_in": "r²SCAN", "as_run": ["Our DFT code calculated the response to a field and the vibrations at Γ by perturbation theory in r²SCAN, for the relaxed crystal. The k-mesh may be coarse for the vibrations. It wasn't refined further, since a small error in their forces would change the static permittivity by under 4%."], "by_quantity": ["birefringence: r²SCAN, of the electrons alone, at long wavelengths; in size", "refractive index: r²SCAN, of the electrons alone, at long wavelengths"], "in_general": "Perturbation theory gives the electronic permittivity and, except in most magnets, the Born charges. Where it can't take the ground state's functional, another stands in. Harmonic vibrations give the ions' part. Against measurements, r²SCAN's electronic permittivity was typically 5% off (HSE06's 2%), at worst 31% high or 66% low, and the top frequency 3%. Across 120 crystals, r²SCAN's static permittivity was typically 4% off below 20, and 21% above. Our DFT code gives the electrons' response and force constants. A repeat uses VASP. Our own scripts take slopes where runs give only forces or Berry phases, impose symmetry and sum rules, find the modes, and apply Gonze and Lee's formulas."}, "notes": ["Our DFT code calculated the response to a field and the vibrations at Γ by perturbation theory in r²SCAN, for the relaxed crystal. The k-mesh may be coarse for the vibrations. It wasn't refined further, since a small error in their forces would change the static permittivity by under 4%."], "structure": {"cell": {"a": 3.803}, "sites": [["Sr", "1a", 0, 0, 0], ["Ge", "1b", 0.5, 0.5, 0.5], ["O", "3c", 0, 0.5, 0.5]], "relaxed_in": "r²SCAN", "starting_structure": "a measured one from the Crystallography Open Database"}, "values": {"electronic_permittivity": 4.28, "static_permittivity": 20.4, "refractive_index": 2.07, "birefringence": 0, "lowest_optical_vibration_at_Γ_in_cm⁻¹": 181, "highest_vibration_at_Γ_without_the_longitudinal_shift_in_cm⁻¹": 615, "highest_vibration_at_Γ_with_the_longitudinal_shift_in_cm⁻¹": 745}, "notes_on_the_results": {"notes": ["Electronic permittivity ε∞, with the ions held: 4.28. Well below the gap and above the vibrations, the mean gives a refractive index of 2.070.", "Born charges in e, as means over directions: Sr +2.56, Ge +4.54, O −2.37 (principal values −3.59, −1.75 and −1.75).", "Static permittivity, with the ions free and the cell held: 20.4. Of the 16.1 that the ions add to the mean, 11.9 comes from the vibration at 273 cm⁻¹ (kinetic energy 64% O and 36% Ge) and 3.10 from that at 181 cm⁻¹ (58% Sr, 27% Ge and 16% O). The polar vibrations' mean frequency, weighted by what each adds and taken over inverse squares, is 250 cm⁻¹.", "Optical vibrations at Γ, without the longitudinal shift, in cm⁻¹: 181* (×3), 273* (×3), 294 (×3), 615* (×3). Those marked * are infrared-active. The lowest one's kinetic energy is 58% Sr, 27% Ge and 16% O, and the highest one's 97% O. With the field that a long polar wave brings, the highest frequency in any direction is 745 cm⁻¹, and that vibration's kinetic energy is 86% O and 12% Ge."]}, "run_times": {"this_calculation": ["Our DFT code, r²SCAN DFPT Γ-point phonons, permittivity and Born charges with their ground state (5 atoms, 256 k-points, further k-points of its own for the field's response): 26 s on 4 vCPUs (Intel Xeon 6975P-C)."]}}